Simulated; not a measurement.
{"formula": "BaAg6Al4", "space_group": "P-6m2", "property": "relaxed structure and formation energy", "method": {"name": "r²SCAN", "program": "dft", "known_error": "On alloys and other crystals with few anions or none in our tests, it missed measured formation enthalpies by 0.05 eV per atom and volumes by 1.5% on average. Its competing phases and elements may have used any of our builds. Put on one zero, their energies agreed within 0.13 meV per atom in nine of ten, but about one magnetic run in fifty ended in another state."}, "notes": ["A learned potential took the relaxation's first steps, and DFT finished it. No distortion of lower symmetry was looked for, except any that an order of spins or orbitals brings, so the crystal may be unstable against one.", "The hull is built from a list of measured and predicted phases of these elements, in the same method. Most of those were relaxed by a learned potential and then loosely by DFT, which in a few left the potential's cell as it was.", "In our tests the cohesive energies of 22 transition metals missed by 0.4 eV per atom on average, and a compound carries its elements' errors in proportion.", "The states at the Fermi level are averaged over about 0.1 eV.", "A label such as Ag1 counts that element's sites, in the structure's order.", "The formation energy is relative to bcc Ba, fcc Ag and fcc Al.", "Our list of phases has no other structure of this formula, so none was compared."], "structure": {"cell": {"a": 7.513, "c": 4.435}, "sites": [["Ba", "1a", 0, 0, 0], ["Ag", "3j", 0.5353, 0.4647, 0], ["Ag", "3k", 0.2059, 0.7941, 0.5], ["Al", "1c", "1/3", "2/3", 0], ["Al", "3k", 0.7923, 0.2077, 0.5]], "relaxed_in": "r²SCAN", "before_relaxation": {"source": "a calculated one from the Alexandria database", "space_group": "P-6m2", "cell": {"a": 7.558, "c": 4.489}, "sites": [["Ba", "1a", 0, 0, 0], ["Ag", "3j", 0.5352, 0.4648, 0], ["Ag", "3k", 0.205, 0.795, 0.5], ["Al", "1c", "1/3", "2/3", 0], ["Al", "3k", 0.7928, 0.2072, 0.5]]}}, "values": {"formation_energy_eV_per_atom": -0.121, "energy_above_hull_meV_per_atom": 73, "cohesive_energy_eV_per_atom": 3.18, "band_gap_eV": 0.0, "states_at_fermi_level_per_eV_per_atom": 0.42, "unenhanced_sommerfeld_coefficient_mJ_per_K2_per_mol_of_atoms": 1.0, "density_g_per_cm3": 6.84, "volume_Å3_per_atom": 19.71, "magnetic_order": "none", "dimensions_of_bonding": 3, "is_polar": false, "nearest_neighbours_Å": {"Ag–Al": 2.63, "Ba–Ag": 3.48}, "neighbours": {"Ba": "12 Ag (6 at 3.48 and 6 at 3.78 Å) and 6 Al at 3.50 Å", "Ag1": "5 Al (1 at 2.63 and 4 at 2.78 Å), 6 Ag (2 at 2.96 and 4 at 3.20 Å) and 2 Ba at 3.78 Å", "Ag2": "4 Al (2 at 2.69 and 2 at 2.77 Å), 6 Ag (2 at 2.87 and 4 at 3.20 Å) and 2 Ba at 3.48 Å", "Al1": "9 Ag (3 at 2.63 and 6 at 2.77 Å)", "Al2": "6 Ag (2 at 2.69 and 4 at 2.78 Å), 2 Al at 2.83 Å and 2 Ba at 3.50 Å"}, "lowest_mixture_of_other_formulas": [{"formula": "Ba2Ag5Al5", "space_group": "Amm2", "share_of_atoms": 0.545, "formation_energy_eV_per_atom": -0.306, "structure_is_from": "the Materials Project"}, {"formula": "Ag3Al", "space_group": "R3", "share_of_atoms": 0.364, "formation_energy_eV_per_atom": -0.064, "structure_is_from": "the Materials Project"}, {"formula": "AgAl", "space_group": "Pmmn", "share_of_atoms": 0.091, "formation_energy_eV_per_atom": -0.043, "structure_is_from": "Alexandria"}], "energy_above_that_mixture_meV_per_atom": 73}, "notes_on_the_results": {"notes": ["No lower state came from starting with parallel spins."]}, "run_times": {"relaxation_and_ground_state": ["The learned potential PET-MAD, first guess at the structure, which DFT may not use (11 atoms): 13 s on 4 vCPUs (AMD EPYC).", "r²SCAN single point, 5 runs (11 atoms): from 13 s (200 k-points, light settings) to 23 s (539 k-points) on 4 vCPUs (AMD EPYC), summing to 94 s.", "r²SCAN relaxation, 2 runs (11 atoms, 4 steps): 11 s (225 k-points) and 14 s (539 k-points) on 16 vCPUs (AMD EPYC).", "r²SCAN single point with band energies (11 atoms, 243 k-points, bands at 116 k-points): 18 s on 16 vCPUs (AMD EPYC).", "Together these used 19 vCPU-minutes."]}}